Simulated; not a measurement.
{"formula": "CeAl2AmO6", "space_group": "Imm2", "property": "plasma frequency and Fermi velocity", "method": {"name": "r²SCAN+U (U = 1 eV on Ce)", "program": "The DFT code and BoltzTraP2 26.3.1", "known_error": "In our tests on 28 metals, its plasma frequencies missed the measured ones by 13% in the median and were mostly too high, most of all in the magnets Fe and FeSn, at 1.7 and 2.6 times the measured."}, "notes": ["BoltzTraP2 interpolated the bands from 2457 irreducible k-points. The sums over the Fermi surface are at 300 K, without spin–orbit coupling, averaged over magnetic domains. The plasma frequency is Drude's, unscreened. All electrons are taken to have one mean free path λ, which isn't calculated. Correlations that make electrons heavier are left out.", "In reality an actinide's 5f bands are much changed by spin–orbit coupling and by correlation, which are left out, so these figures are only a rough guide wherever those bands reach the Fermi level.", "These figures depend on the U, and this method can leave a real Mott insulator metallic.", "These are the figures of the magnetic order that is given, and can change much with that order.", "Where Ce's 4f states lie at the Fermi level, their correlation can make the real velocity and plasma frequency far lower.", "The remaining notes are on the crystal's structure and ground state.", "One compound that might be among its lowest competing phases, Ce₅Am₁₁O₂₄ (structure by analogy, space group P1, with 40 atoms in its primitive cell), went uncalculated, so the energy above the hull may be too low.", "Nearly all the compounds of Am from which the hull is built are copies of like elements' compounds, so a missing competing phase is likelier than usual.", "A partly filled 5f shell has several states in r²SCAN, and a calculation can end in one that is up to 0.1 eV per atom above the lowest, with another gap and another ranking of the magnetic orders. In our tests against measurement, r²SCAN bound trivalent americium too weakly, by about 0.8 eV for each Am atom, and tetravalent by 0.4. So it can make americium divalent where it really isn't.", "The ground state's moments on americium are the spins alone, without the orbital moments that spin–orbit coupling brings. In trivalent americium, the usual kind, the orbital moment cancels the spin, so americium may really have no moment.", "r²SCAN+U can choose the wrong magnetic order, or give one to a crystal that really has none.", "With a U, an order of the f orbitals can distort a crystal far more than it really does."], "caution": "Some of these results are doubtful; see the notes after them.", "values": {"plasma_frequency_eV": 0.5, "rms_fermi_velocity_1e5_m_per_s": 0.64, "resistivity_times_mean_free_path_1e-16_ohm_m2": 152, "lowest_plasma_frequency_eV": 0.37, "highest_plasma_frequency_eV": 0.65, "resistivity_times_mean_free_path_along_best_axis_1e-16_ohm_m2": 96.4, "resistivity_times_mean_free_path_along_worst_axis_1e-16_ohm_m2": 290, "spin_polarisation_of_current_percent": 100}, "structure": {"cell": {"a": 5.319, "b": 7.47, "c": 5.364}, "sites": [["Ce", "2a", 0, 0, 0], ["Al", "4d", 0, 0.2502, 0.4984], ["Am", "2b", 0, 0.5, 0.9948], ["O", "2a", 0, 0, 0.5522], ["O", "2b", 0, 0.5, 0.4439], ["O", "8e", 0.2492, 0.2784, 0.7493]], "relaxed_in": "r²SCAN+U (U = 1 eV on Ce)", "starting_structure": "a guess, made by putting other elements into another crystal's structure, with its cell estimated from like compounds, by learned potentials and a fit to DFT's volumes"}, "ground_state": {"method": "r²SCAN+U", "program": "dft", "energy_above_hull_meV_per_atom": 7, "magnetic_order": "ferromagnetic"}, "notes_on_the_results": {"notes": ["The plasma frequency is 0.65 eV along b, 0.43 along a and 0.37 along c, with a root mean square of 0.50.", "The resistivity times λ is 96.4 × 10⁻¹⁶ Ω m² along b, 169 along a and 290 along c, with a harmonic mean of 152.", "The mean plasma frequency is 0.50 eV for the majority spin and 0.00 eV for the minority spin, which add in squares. In these sums the two spins have 0.24 and 0.00 states per eV and atom. With one relaxation time, the current's spin polarisation is 100%, in favour of the majority spin.", "In this method it has few carriers, whose number rests on a slight overlap of the bands, so these figures are only rough.", "The remaining notes are on the crystal's structure and ground state.", "The crystal's relaxation began in space group Cm with 10 atoms in the primitive cell, and ended within 0.03 Å of the higher symmetry of space group Imm2.", "An order of the f orbitals strains the crystal by up to 0.2% and shifts atoms by up to 0.02 Å, which is averaged out in the structure that is given.", "r²SCAN puts the filled 5f levels of americium too high and the empty ones too low, which can close a gap, and then makes its magnetic order unreliable. Such salts are usually insulators, so the real crystal may well have a gap.", "Spin–orbit coupling takes the ground state's density of states at the Fermi level from 0.27 to 0.18 per eV per atom."]}, "run_times": {"this_property": ["r²SCAN+U single point with band energies, 8 runs (10 atoms, 1,080 k-points, spin-polarised): from 1.8 min (bands at 365 k-points) to 8.0 min (bands at 819 k-points) on 16 vCPUs, summing to 38 min.", "BoltzTraP2, band interpolation and Boltzmann transport, 3 runs (10 atoms, 4 bands): from 3 s (365 irreducible k-points) to 25 s (2,457 irreducible k-points) on 4 vCPUs (AMD EPYC), summing to 33 s.", "Together these used 10 vCPU-hours."]}}